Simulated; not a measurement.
{"fragment": "SiI3N(CH3)2", "formula": "SiC2H6NI3", "face": "TaSi₂(10-12)", "about": "Part of a network of reactions for the thermal atomic layer deposition of TaSi2 on itself. The slab was cut from the crystal at rev-vdW-DF2's lattice (a = 4.800, c = 6.586 Å), and is 7.6 Å thick, with its lowest 52% of atoms held and Si outermost. In rev-vdW-DF2 it had the lowest surface energy of 24 endings of 6 low-index faces that aren't polar, each in its smallest cell, at chemical potentials midway between those of the film's equilibria with its two neighbouring solids. In rev-vdW-DF2's tests of this slab with Cl, CO and an adatom, a finer k-mesh than the energies' moved an energy of adsorption by up to 0.009 eV (0.6%), a wider cell (where the site was the same) by 0.01 eV (0.7%), and more held layers by 0.06 eV (3.8%), where the percentages are of those energies' mean size.", "method": "Plane-wave PAW DFT. rev-vdW-DF2 made the structures and vibrations, from starts that learned potentials proposed, and r²SCAN+rVV10, optB88-vdW and RPBE are single points on those structures. optB88-vdW is close kin to rev-vdW-DF2, so their agreement shows little, and RPBE has no dispersion, so it binds large fragments too weakly. A star marks what is adsorbed. Each fragment is alone in its cell on a clean face, where a film that grows is crowded and rough. Energies are electronic, with no zero-point energy unless they say so. The slab is Ta27Si60, with its lowest 45 atoms held, in a cell of 1.53 nm² by 27.5 Å, with a dipole correction. Its k-mesh is 2×2 shifted for structures and 3×3 shifted for energies, which are extrapolated from a Gaussian smearing of 0.2 eV. Each energy had a search for lower electronic states. rev-vdW-DF2's also tested for a magnet, and the other methods have spin only where it found one. Free molecules and solids were relaxed in rev-vdW-DF2 too, in cells and meshes of their own, and each method has one cutoff for them and the slab. Atoms count as bonded within 1.22 times the sum of their covalent radii plus 0.1 Å, and hollows of different stacking aren't told apart. Wavenumbers are with the slab held still, so by the reduced mass the stretch of a bond to one of its atoms is too low, by up to about half where that atom is much the lighter.", "search": "The learned potential PET-MAD relaxed 112 starts, which were made by bringing the free molecule down onto the face, so a form that lies behind a barrier isn't among them. It then tried 96 changes to the lowest. Another learned potential relaxed 144 more starts. DFT relaxed 5 of the proposed structures.", "known_errors": ["Against 9 binding energies of H, O and small molecules on Ru, Rh and Ir, derived from measurements, the mean absolute error was 0.33 eV (29% of the mean size) in rev-vdW-DF2, 0.49 (43%) in r²SCAN+rVV10, 0.33 (29%) in optB88-vdW and 0.29 (25%) in RPBE. In rev-vdW-DF2, all of them were too strong. RPBE's error is mostly that of NH₃ and two alkanes, which it binds too weakly or not at all. In rev-vdW-DF2, 7 differences between them of over 0.2 eV (0.61 on average) were 25% off, and 100% had the right sign. So rev-vdW-DF2 missed our pass mark (0.2 eV and 25%, with differences under 50% off and 85% right in sign). Trends between faces are barely tested. No measured case had a halogen, a precursor or a large ligand, or was on Mo or a compound.", "A random 75 early fragments were searched again, about three times as hard and from another seed. In rev-vdW-DF2 that found a state over 0.1 eV lower (3% of a mean formation energy) in 6 of them, by at most 0.8 eV. The larger ones among them had had about 50 to 65 starts on PET-MAD, where later ones have 112."], "adsorption_energy_eV": {"reaction": "SiI3N(CH3)2(g) → SiI3N(CH3)2*", "rev-vdW-DF2": -0.95, "r²SCAN+rVV10": -0.94, "optB88-vdW": -1.01, "RPBE": 0.54, "range": "1.55 eV, 180% of their mean size (0.07 eV without RPBE)", "signs": "differ, but only by RPBE's"}, "formation_energy_eV": {"reaction": "2 CH4(g) + NH3(g) + SiH4(g) + 3 HI(g) → SiI3N(CH3)2* + 6 H2(g)", "rev-vdW-DF2": -1.61, "r²SCAN+rVV10": -1.47, "optB88-vdW": -1.77, "RPBE": 0.76, "range": "2.53 eV, 180% of their mean size (0.30 eV without RPBE)", "signs": "differ, but only by RPBE's"}, "desorption": {"about": "Whole, by detailed balance with an ideal gas, assuming that every collision sticks with no barrier, on 15 sites a nm². It may react sooner. The adsorbate's atoms vibrate harmonically on a rigid slab, with imaginary modes and those under 50 cm⁻¹ raised to that, which understates the entropy of what is loosely bound.", "°C": [200, 300, 400], "rev-vdW-DF2_zero_point_change_on_adsorbing_eV": 0.02, "free_energy_of_adsorption_at_10_Pa_eV": {"rev-vdW-DF2": [0.55, 0.85, 1.14], "r²SCAN+rVV10": [0.55, 0.85, 1.15], "optB88-vdW": [0.49, 0.79, 1.09]}, "log10_rate_constant_per_s": {"rev-vdW-DF2": [9.4, 11.0, 12.1], "r²SCAN+rVV10": [9.5, 11.0, 12.1], "optB88-vdW": [8.8, 10.5, 11.6], "range": [0.7, 0.5, 0.5]}, "unbound_at_this_structure_or_too_weakly_bound_for_a_rate_in": ["RPBE"]}, "in_rev-vdW-DF2": {"bonded": "I to 1 Ta", "bonds_to_the_slab_Å": {"I13–Ta(s)": [3.04]}, "own_bonds_Å": {"C1–N5": 1.48, "N5–C6": 1.48, "N5–Si10": 1.76, "Si10–I11": 2.45, "Si10–I12": 2.48, "Si10–I13": 2.53}, "bader_charge_e": 0.01, "bader_charges_e": {"C1": 0.29, "N5": -1.41, "C6": 0.29, "Si10": 1.87, "I11": -0.4, "I12": -0.43, "I13": -0.34}, "work_function_eV": {"clean": 4.94, "with_it": 4.27}, "d_band_centre_of_the_bonded_atoms_when_clean_eV": 0.62, "largest_move_of_a_slab_atom_Å": 0.14, "wavenumbers_cm-1": "20 22 26 35 36 50 66 90 94 111 133 145 185 220 246 257 310 387 389 427 633 912 1025 1072 1109 1121 1222 1387 1411 1419 1432 1434 1451 2902 2906 2969 2971 3015 3026", "poses_and_their_eV_above_it_on_the_structures_mesh": [["I to 1 Ta", 0.0], ["I to 1 Si and 1 Ta", 0.03], ["I to 1 Ta", 0.06]], "structure_Å": "C1 0.00 0.00 2.77; H2 0.80 -0.28 2.07; H3 0.39 -0.08 3.80; H4 -0.28 1.04 2.57; N5 -1.15 -0.90 2.56; C6 -0.75 -2.31 2.72; H7 -0.40 -2.51 3.75; H8 0.08 -2.52 2.03; H9 -1.58 -2.98 2.49; Si10 -2.65 -0.40 3.34; I11 -4.42 -2.00 2.78; I12 -2.31 -0.06 5.77; I13 -3.26 1.82 2.29; Ta(s) -3.46 1.26 -0.69"}, "run_times": ["a search for a fragment's poses with the learned potential PET-MAD (100 atoms): 828 s on 16 vCPUs (Intel Xeon).", "relaxations with a learned potential, and not DFT (100 atoms): 27 s on one shared H100.", "rev-vdW-DF2 relaxation of a slab, 6 runs (87 to 100 atoms): 36 to 560 s each on 16 vCPUs (AMD EPYC, Intel Xeon).", "rev-vdW-DF2 single point on a slab, with a search for lower electronic states, 4 runs (87 to 100 atoms): 43 to 578 s each on 16 vCPUs (AMD EPYC).", "r²SCAN+rVV10 single point on a slab, with a search for lower electronic states, 2 runs (87 to 100 atoms): 309 to 412 s each on 16 vCPUs (AMD EPYC, Intel Xeon).", "optB88-vdW single point on a slab, with a search for lower electronic states, 2 runs (87 to 100 atoms): 106 to 287 s each on 16 vCPUs (AMD EPYC, Intel Xeon).", "RPBE single point on a slab, with a search for lower electronic states, 2 runs (87 to 100 atoms): 66 to 67 s each on 16 vCPUs (AMD EPYC).", "rev-vdW-DF2 force constants of an adsorbate by finite differences in the DFT code, 3 runs (100 atoms): 469 to 2,662 s each on 16 vCPUs (AMD EPYC, Intel Xeon)."]}